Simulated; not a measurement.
{"formula": "NiIr", "space_group": "R-3m", "property": "optical response and colour of a metal", "method": {"name": "r²SCAN", "program": "dft", "known_error": "In our tests on 21 metals, its reflectance near 633 nm missed the measured one by 4 percentage points in the median, but by 19 to 28 in copper, TiN and AuAl₂, and in an earlier test by 38 in VN."}, "notes": ["The spectrum is that of independent particles, without local fields or spin–orbit coupling. The free electrons' damping isn't calculated, but taken as 0.1 eV. The transitions between bands are smeared by 0.1 eV, and their lifetimes, which would smooth peaks and dips, are left out.", "A reflectance is a flat surface's at normal incidence, and the colour is that of its mirror reflection in daylight. They and ε are means over polarisations. The film is free-standing and has that mean ε, and the sunlight is AM1.5G. The sphere is far smaller than the wavelength, and a value for a range is a mean over photon energy. The dip is the lowest clear local minimum from 390 to 750 nm, and its place is only rough.", "These are the figures of the magnetic order that is given, and can change much with that order. The plasma energy and colour can be far off if the moments are false.", "The lowest plasmon is taken as the first energy at which ε₁ rises through zero with an ε₂ under 2, or under 5 if that zero is sharp. The strongest peak of energy loss can lie far higher. Over 8 eV ε₁ often grazes zero, so the plasmon can be many eV wide, and another zero could have counted. Its energy hasn't been tested against measurement.", "The remaining notes are on the crystal's structure and ground state.", "r²SCAN can give a metal moments that are too large, or that the real one lacks, and can choose the wrong order."], "caution": "The crystal's structure or ground state is in some doubt; see the notes after the results.", "values": {"unscreened_plasma_energy_of_free_electrons_eV": 7.3, "least_unscreened_plasma_energy_over_polarisations_eV": 6.1, "polarisation_of_plasmon_and_onset": "across c", "lowest_plasmon_eV": 16.5, "interband_onset_eV": null, "reflectance_percent": {"450 nm": 72, "550 nm": 69, "633 nm": 71, "650 nm": 71}, "permittivity_at_633_nm": {"ε1": -16, "ε2": 28}, "dip_in_reflectance": {"wavelength_nm": 500, "reflectance_percent": 68}, "interband_ε2": {"0.5 eV": 111, "0.75 eV": 85, "1 eV": 62, "1.25 eV": 45, "1.5 eV": 36, "2 eV": 27, "3 eV": 14, "5 eV": 5.8}, "plasmonic_quality_−ε1/ε2_at_633_nm": 0.58, "colour_CIELAB": {"L*": 87, "a*": 2, "b*": -1, "C*": 3}, "sunlight_absorbed_by_an_opaque_piece_percent": 25, "daylight_through_a_10_nm_film_percent": 15, "width_of_hyperbolic_range_eV": 0.0, "absorption_of_a_small_sphere_in_water_um2_per_um3": {"400 to 700 nm": 10, "700 to 1350 nm": 2.4}, "mean_interband_ε2_from_800_to_2500_nm": 66}, "structure": {"cell": {"a": 2.651, "c": 12.544}, "sites": [["Ni", "3a", 0, 0, 0], ["Ir", "3b", 0, 0, 0.5]], "relaxed_in": "r²SCAN", "starting_structure": "a calculated one from the Materials Project"}, "ground_state": {"method": "r²SCAN", "program": "dft", "energy_above_hull_meV_per_atom": 42, "magnetic_order": "ferromagnetic", "kind_of_order_is_decided_in_this_method": false}, "notes_on_the_results": {"notes": ["The free electrons' plasma energy is 7.30 eV (7.8 across c and 6.1 along c). The plasmon is given for light polarised across c, where the crystal conducts best. That polarisation's ε₁ first rises through zero at 7.14 eV, but with an ε₂ of 3.8 that is too damped to count as a plasmon. With such a loss a zero counts only if its width is under a fifth of its energy, and this one's width is 2.93 eV. The lowest zero that is sharp, or has little loss, is the plasmon at 16.50 eV.", "For light polarised across c, the ε₂ of the transitions between bands is already over 1 at 0.3 eV, the lowest energy that is looked at, so no onset is given. A clear window, in which it stays under 1 just above the plasmon, is looked for only where the plasmon lies under 5 eV.", "At 633 nm, depending on the polarisation, it reflects 72% across c and 68% along c, a contrast of 4 points.", "The absorption of a small sphere of it in water has no strong, clear peak between 0.5 and 5 eV, but rises to 89 μm² per μm³ by 5 eV. The sphere's plasmon needs ε₁ near −3.5 and a small ε₂.", "From 7.79 eV to 8 eV, the highest that is looked at, ε₁ is negative for one polarisation and positive for another, and that is the widest of several such stretches. But to count as hyperbolic it has to be larger in size than ε₂ in both, and no such range is 0.05 eV wide. Within that stretch it comes nearest at 7.99 eV, where ε is −0.31 + 4.2i across c and 0.19 + 3.5i along c.", "The remaining notes are on the crystal's structure and ground state.", "The crystal lies 42 meV per atom above another structure of this formula, one from Alexandria in space group I4_1/amd.", "The magnetic order is undecided, since the lowest states are too close to rank with confidence."]}, "run_times": {"this_property": ["r²SCAN single point with independent-particle optics (2 atoms, 10,976 k-points, 19 empty bands, k·p interpolation between the k-points, spin-polarised): 17 min on 4 vCPUs (AMD EPYC)."]}}